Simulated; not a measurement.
{"material": "amorphous Al₆₂Zr₃₃Ti₅ oxide", "family": "amorphous high-κ oxides", "design": {"base": "Al", "second": "Zr", "second_percent": 33, "third": "Ti", "third_percent": 5, "fourth": null, "fourth_percent": 0, "nitrogen": 0}, "nominal_atomic_percent": {"Al": 23.05, "O": 62.83, "Ti": 1.86, "Zr": 12.27}, "method": "The learned potential PET-MAD-S 1.6 cooled 6 melts of about 100 atoms (starting temperature 3300 to 3700 K) at 72 to 81 K/ps, with its pressure corrected to DFT's, to 45% of their starting temperature, and then to 300 K in a few ps. r²SCAN+rVV10 then relaxed each glass's atoms and volume at 0 K. Springs kept the hot anions from pairing. So fast a quench leaves more disorder than a real glass has, and the composition may really crystallise or unmix. VASP then calculated the cells in r²SCAN+rVV10 at one k-point, without spin. A cell counts as relaxed if no force is over 0.15 eV/Å. A learned potential proposes how the ions follow a strain or a field, and directions in which it slides are pinned. That can leave one cell's modulus a fifth too high. The moduli are Voigt's averages, an upper bound. Neighbours are counted within 1.32 times the cation's usual distance to its three nearest anions, and their means are over the cations. The mean bond length averages each kind of bond's median. The formation energy is from the elements' crystals and molecules, whose runs had their own cutoff and k-meshes, with no correction. The electrons' responses are plain r²SCAN's. The spectrum is of independent electrons on a finer mesh, with the empty bands raised by HSE06's shift. Tauc's line is fitted where α is 30,000 to 200,000 per cm, and no gap is given where it ends well below the cells' lowest transitions. The index is at 633 nm, from ε∞ in a finite field, with that spectrum's dispersion.", "check_against_measurements": {"summary": "Against measurements on dense films and bulk glasses of oxides and oxynitrides, this method's mean error, and its root-mean-square error in a change, were: density 1% low and 5% (45 cases); Young's modulus 18% low and 21% (29 cases); index 1% high and 3% (34 cases); dielectric constant κ 3% low and 37% (76 cases); Tauc gap 13% low and 23% (31 cases, and 1 with no value). Over amorphous materials of all sorts, they were 1% high and 2% for 50 bond lengths, and 1% high and 13% for 53 coordination numbers. No formation energy or thermal conductivity was compared.", "properties": {"density": {"bar": "met", "least_change_taken_as_resolved": "12%"}, "Young's modulus": {"bar": "missed, with an error in a change of 21% (23% among films), against a bar of 11% and 64% for predicting no change", "least_change_taken_as_resolved": "26%"}, "refractive index": {"bar": "missed, with an error in a change of 4.1% among films, against a bar of 3.5% and 19% for predicting no change", "least_change_taken_as_resolved": "7%"}, "dielectric constant κ": {"bar": "missed, with an error in a change of 37% (45% among films), against a bar of 15% and 90% for predicting no change", "least_change_taken_as_resolved": "57%"}, "Tauc gap": {"bar": "missed, with an error in a change of 23%, against a bar of 9% and 39% for predicting no change", "least_change_taken_as_resolved": "26%"}, "mean bond length": {"bar": "missed, with an error in a change of 2.7% among films, against a bar of 2% and 22% for predicting no change", "least_change_taken_as_resolved": "4%"}, "mean coordination number": {"bar": "missed, with an error in a change of 13% (15% among films), against a bar of 10% and 69% for predicting no change", "least_change_taken_as_resolved": "17%"}}}, "known_limit": "In the comparison with measurements, five of nine films with much La or Zr had a calculated κ of 1.6 to 1.8 times the measured one, though two of LaLuO₃ had a third too little. So a rise in κ that comes from adding either may not be real.", "density_g_per_cm3": {"mean": 4.165, "standard_error": 0.017, "cells": 6}, "youngs_modulus_gpa": {"mean": 155.542, "standard_error": 6.634, "cells": 6}, "refractive_index": {"mean": 1.923, "standard_error": 0.009, "cells": 4}, "static_dielectric_constant": {"mean": 14.505, "standard_error": 0.585, "cells": 4}, "tauc_gap_ev": {"mean": 4.532, "standard_error": 0.138, "cells": 4}, "mean_coordination": {"mean": 5.324, "standard_error": 0.061, "cells": 6}, "mean_bond_length_angstrom": {"mean": 1.95, "standard_error": 0.004, "cells": 6}, "formation_energy_ev_per_atom": {"mean": -3.369, "standard_error": 0.004, "cells": 6}, "reuss_lower_bound_on_youngs_modulus_gpa": 144.749, "neighbours": {"Al": {"O": {"number": 4.703, "median_distance_angstrom": 1.82}}, "O": {"Al": {"number": 1.731, "median_distance_angstrom": 1.82}, "Ti": {"number": 0.165, "median_distance_angstrom": 1.939}, "Zr": {"number": 1.256, "median_distance_angstrom": 2.131}}, "Ti": {"O": {"number": 5.636, "median_distance_angstrom": 1.939}}, "Zr": {"O": {"number": 6.452, "median_distance_angstrom": 2.131}}}, "spectrum": {"note": "Near and below the gap it includes the defect states that so fast a quench leaves.", "photon_energy_ev": [3.5, 4.0, 4.5, 5.0, 5.5, 6.0, 6.5, 7.0, 7.5], "epsilon_2": [0.0, 0.001, 0.012, 0.114, 0.424, 0.737, 1.359, 2.166, 2.903]}, "notes_on_the_results": {"remarks": ["HSE06's highest filled and lowest empty levels at Γ, which may be a defect's, lie 4.72, 4.13, 4.29, 5.07 eV apart in the cells. It puts the six levels on each side of the gap 1.27 eV further apart, on average, than r²SCAN does.", "Tauc's line is fitted to the cells' mean r²SCAN spectrum of independent electrons, raised by that much, where α is 30,000 to 200,000 cm⁻¹. α first reaches 10,000 cm⁻¹ at 4.95 eV and 100,000 cm⁻¹ at 6.05 eV.", "The cells' own indices are 1.929, 1.938, 1.928, 1.895, and those cells' mean density is 4.166 g/cm³."]}, "run_times": ["melt and quench on the learned potential PET-MAD-S 1.6 (with VASP's single points, to correct its pressure), 6 runs (97 to 102 atoms): 6,139 to 10,483 s each on 4 vCPUs (AMD EPYC).", "r²SCAN+rVV10 relaxation in VASP, 6 runs (97 to 102 atoms): 316 to 1,600 s each on 16 vCPUs (AMD EPYC).", "r²SCAN response to a field in VASP, 4 runs (97 to 102 atoms): 1,303 to 3,072 s each on 16 vCPUs (AMD EPYC).", "r²SCAN+rVV10 force constants in VASP, 4 runs (97 to 102 atoms): 624 to 908 s each on 16 vCPUs (AMD EPYC).", "r²SCAN+rVV10 elastic constants in VASP, 6 runs (97 to 102 atoms): 801 to 2,696 s each on 16 vCPUs (AMD EPYC, Intel Xeon).", "HSE06 levels in VASP, 4 runs (97 to 102 atoms): 137 to 281 s each on 16 vCPUs (AMD EPYC).", "r²SCAN optical spectrum in VASP, 4 runs (97 to 102 atoms): 641 to 1,124 s each on 16 vCPUs (AMD EPYC)."]}